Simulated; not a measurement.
{"formula": "Ce7Ni3", "space_group": "P6_3mc", "property": "relaxed structure and ground state", "method": {"name": "HSEsol", "program": "The DFT code and perhaps", "in_general": "The crystal is relaxed with density functional theory in a plane-wave PAW code, using HSEsol, a hybrid of PBEsol with a quarter of exact exchange at short range, with spin. DFT starts from a learned potential's guess (PET-MAD or PET-OMat) where that lies near the starting structure, and from the starting structure too where the guess goes far. A few collinear magnetic orders are tried wherever a moment survives, and the relaxation keeps the starting symmetry unless such an order lowers it. All this is at 0 K, for perfectly ordered crystals, without zero-point energy, spin–orbit coupling, a Hubbard U or long-range dispersion forces. Here r²SCAN relaxes each crystal first and searches its magnetic orders. HSEsol then relaxes it again on a coarser k-mesh, and its energy is corrected to the usual mesh by the change that r²SCAN shows between the two. In HSE06, where we tested it, that leaves an error of about 2 meV per atom in an insulator, and up to 20 in a metal. Where both functionals give a crystal no moments and a gap of over 0.15 eV, and r²SCAN shows that the coarser mesh displaces its structure, that is corrected in the same way.", "caveats": ["Elemental Ni's magnetic order and energy are in doubt, since its d orbitals have several states. In our tests in HSE06, a ferromagnet of lower symmetry lay 0.05 eV per atom below the cubic one that was compared.", "Elemental Ce has several states of the f electrons in HSEsol, and we haven't checked that the lowest is found. So a formation energy is less sure than usual.", "HSEsol keeps HSE06's screening length, which HSE06's authors chose partly by its agreement with 13 solids' measured band gaps."]}, "notes": ["Ce's 4f electrons are in the valence. Functionals often place such levels poorly, and we haven't tested HSEsol on them.", "HSEsol began from r²SCAN's result, and ran on a coarser k-mesh. Its energy is corrected to the usual mesh by the change that r²SCAN shows between the two, which in a metal leaves it uncertain by 5 to 20 meV per atom.", "Elemental Ni's magnetic order and energy are in doubt, since its d orbitals have several states. In our tests in HSE06, a ferromagnet of lower symmetry lay 0.05 eV per atom below the cubic one that was compared.", "Elemental Ce has several states of the f electrons in HSEsol, and we haven't checked that the lowest is found. So a formation energy is less sure than usual."], "structure": {"cell": {"a": 9.772, "c": 6.372}, "sites": [["Ce", "2b", "1/3", "2/3", 0], ["Ce", "6c", 0.125, 0.875, 0.2287], ["Ce", "6c", 0.463, 0.537, 0.5399], ["Ni", "6c", 0.1875, 0.8125, 0.7668]], "relaxed_in": "HSEsol", "starting_structure": "a measured one from the Crystallography Open Database", "before_relaxation": {"space_group": "P6_3mc", "cell": {"a": 9.92, "c": 6.33}, "sites": [["Ce", "2b", "1/3", "2/3", 0], ["Ce", "6c", 0.125, 0.875, 0.2112], ["Ce", "6c", 0.4609, 0.5391, 0.5123], ["Ni", "6c", 0.1882, 0.8118, 0.7608]]}}, "values": {"volume_Å3_per_atom": 26.35, "density_g_per_cm3": 7.29, "formation_energy_eV_per_atom": -0.235, "band_gap_eV": 0.0, "magnetic_order": "ferromagnetic", "net_spin_moment_μB_per_formula_unit": 8.13, "largest_atomic_spin_moment_μB": 1.02}, "measured": ["Measured at an unlisted temperature: a = 9.920 Å and c = 6.330 Å (Roof et al., Acta Crystallographica 14, 1084, 1961; COD 2310310). The relaxed volume is 2.3% smaller. In the measured cell, the relaxed fractional coordinates put every atom within 0.10 Å of its measured place."], "notes_on_the_results": {"notes": ["Relaxed Ce₇Ni₃: space group P6_3mc, 20 atoms in the primitive cell, 26.35 Å³ per atom, 7.29 g/cm³", "Neighbours: Ce1 has 3 Ni at 2.88 Å and 9 Ce (3 at 3.46, 3 at 3.66 and 3 at 3.82 Å). Ce2 has 4 Ni (2 at 2.81, 1 at 3.13 and 1 at 3.59 Å) and 11 Ce at 3.66 to 3.82 Å. Ce3 has 4 Ni (2 at 2.75 and 2 at 3.53 Å, the nearest two 102° apart) and 10 Ce at 3.42 to 3.80 Å. Ni has 9 Ce (6 at 2.75 to 3.13 and 3 at 3.53 to 3.59 Å).", "DFT ends in this structure both from the starting structure and from a learned potential's guess. Those two relaxations were in r²SCAN, from whose result HSEsol went on.", "Formation energy: −0.235 eV per atom, from fcc Ce (space group Fm-3m, ferromagnetic in the lowest state that our search found in HSEsol) and ferromagnetic fcc Ni (space group Fm-3m).", "Magnetism: ferromagnetic, with a net moment of 8.13 μB per formula unit (μ₀M = 0.360 T). The moments within atomic spheres, whose radii are about 0.4 of each atom's shortest bond and so grow with it, are Ce1 1.02, Ce2 1.01, Ce3 1.02, Ni −0.04 μB. r²SCAN puts a state with other moments lower, but this is the lowest that HSEsol reached. In r²SCAN itself, the best order with opposed spins lies 13.8 meV per Ce below parallel spins.", "A second start, with a U on the open shells, didn't converge in at least one of the states that were compared. So a lower state may have been missed, which can lie 0.2 eV per atom below this one. The d or f electrons can settle in several states. Started with a U on them, they end 22 meV per atom lower than from the usual start, before HSEsol moves any atom, and that state is given. The U itself isn't in the result.", "r²SCAN had relaxed the crystal to 24.66 Å³ per atom.", "Band gap (HSEsol): none, so it is a metal."]}, "run_times": {"this_calculation": ["r²SCAN single point, with its SCF unconverged, 3 runs (20 atoms, 36 k-points, spin-polarised): 10 to 13 min each on 4 vCPUs (AMD EPYC), summing to 35 min.", "r²SCAN single point, with its SCF unconverged, 22 runs (20 atoms, 96 k-points, spin-polarised, light settings): 6.4 to 36 min each on 16 vCPUs, summing to 5.0 h.", "r²SCAN single point, 56 runs (spin-polarised): from 2.5 min to 63 min (both of those: 20 atoms, 96 k-points, light settings) on 16 vCPUs, summing to 17 h.", "r²SCAN single point (20 atoms, 96 k-points, light settings): 2.2 min on 4 vCPUs (AMD EPYC).", "r²SCAN single point, 24 runs (20 atoms, 96 k-points, spin-polarised, light settings): 11 to 82 min each on 32 vCPUs, summing to 11 h.", "r²SCAN relaxation, 4 runs (20 atoms, spin-polarised): from 23 min (45 k-points, 5 steps) to 67 min (96 k-points, 5 steps) on 16 vCPUs, summing to 2.3 h.", "r²SCAN relaxation, 3 runs (20 atoms, spin-polarised): from 44 min (96 k-points, 5 steps) to 2.0 h (175 k-points, 11 steps) on 32 vCPUs (AMD EPYC), summing to 4.4 h.", "r²SCAN relaxation, with its SCF unconverged, 5 runs (20 atoms, spin-polarised): from 5.7 min (45 k-points) to 14 min (96 k-points) on 16 vCPUs, summing to 49 min.", "r²SCAN single point, stopped by an error (20 atoms, 96 k-points, spin-polarised, light settings): 9.1 min on 16 vCPUs (AMD EPYC).", "HSEsol single point, 3 runs (20 atoms, 36 k-points, spin-polarised): 97 min to 2.8 h each on 32 vCPUs (AMD EPYC), summing to 7.1 h.", "PBEsol+U single point, with its SCF unconverged, 11 runs (20 atoms, 12 k-points, spin-polarised): 8.0 to 19 min each on 4 vCPUs (AMD EPYC), summing to 2.4 h.", "PBEsol+U single point, with its SCF unconverged, 3 runs (20 atoms, 12 k-points, spin-polarised): 31 to 54 min each on 16 vCPUs, summing to 1.9 h.", "PBEsol+U single point, 2 runs (20 atoms, 12 k-points, spin-polarised): 11 to 37 min each on 16 vCPUs (Intel Xeon).", "PBEsol+U single point, 3 runs (20 atoms, 12 k-points, spin-polarised): 57 s to 16 min each on 4 vCPUs (AMD EPYC), summing to 18 min.", "PBEsol+U search for the lowest filling of the orbitals (20 atoms, 12 k-points, spin-polarised, light settings): 8.1 min on 16 vCPUs (AMD EPYC).", "PBEsol+U search for the lowest filling of the orbitals (20 atoms, 12 k-points, spin-polarised, light settings): 40 min on 4 vCPUs (AMD EPYC).", "HSEsol single point, with its SCF unconverged, 2 runs (20 atoms, 36 k-points, spin-polarised): 9.8 to 21 min each on 32 vCPUs (AMD EPYC).", "HSEsol relaxation (20 atoms, 36 k-points, spin-polarised, 6 steps): 4.3 h on 32 vCPUs (AMD EPYC).", "HSEsol relaxation, with its SCF unconverged (20 atoms, 36 k-points, spin-polarised): 3.8 min on 32 vCPUs (Intel Xeon).", "HSEsol relaxation, unfinished (20 atoms, 36 k-points, spin-polarised): 10 h on 32 vCPUs (Intel Xeon).", "Together these used 1667 vCPU-hours."]}}